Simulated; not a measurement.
{"series": "Ca through openings in monolayer h-BN", "what_changes": "the opening", "about": "These values are gathered from the members' own records, and the series may have further members that aren't given here. A pair of members is compared in the methods that have both. The methods disagree on it if two put it in opposite orders, each by more than any stated margin, and it's otherwise too close to tell if one is within that margin. Signs are counted likewise. A percentage is null where the mean size is within the margin. Agreement between methods doesn't show that they're right.", "quantities": [{"quantity": "the barrier for one neutral atom to pass through, from where it lands on the upper face (0 where it falls into the opening; a low one can hide a deep trap, as it leaves out the energy to get away), in eV", "methods_and_checks": ["Plane-wave PAW DFT in our DFT code, on a neutral, free-standing sheet. r²SCAN+rVV10 (in TaS₂ and NbS₂, rev-vdW-DF2) relaxed the minima and paths, which the learned potential PET-MAD-S 1.6 proposed, and the other functionals are single points at its structures. The barriers are unchecked, as we found no measured one for a metal's passage through a known opening. Against related measurements, mostly on supported sheets or bulk crystals, r²SCAN+rVV10 missed two of our marks. Taking a top under the free atom's energy plus 0.3 eV as passable, it gave 4 of 5 reported outcomes (3 of them inferred with DFT's help), but not the only one that was blocked, Au at bilayer silica. For K on graphene it gave a binding 46% (0.46 eV) stronger, and a height just over 7% lower, than those on graphite, against marks of 25% and 7%. It met our marks on 6 bond lengths in graphene's holes (1.2% off on average; 4 are EXAFS fits of N-doped carbon powders) and on adatoms' sites and magnetism (5 of 6 right, but not Co's site). The search can miss a lower path or minimum. A second one, with other random starts and twice the effort, moved 5 of 58 random cases' barriers by over 0.1 eV: one down by 0.4 eV (53%), and four up by 8 to 14%. Another learned potential led DFT to a barrier over 0.1 eV lower in 2 of 27 (by 4 to 5%), and to such a deeper minimum in 1 of 28 (by 7% of its binding). Cells about twice as large moved 10 barriers by 0.05 eV on average (1.5% of their mean, but 45% of the smallest), and their binding energies by up to 7%, though the cases that depend most on the k-mesh weren't among them. In 4 cases VASP, on the same structures, differed by up to 0.02 eV in the barrier (at most 8%) and up to 0.13 eV in the binding energy (29% of that one)."], "members": [{"member": "a 21.8° tilt boundary of pentagons and heptagons, with B–B bonds", "r²SCAN+rVV10": 5.12, "HSE06+rVV10": 5.42, "rev-vdW-DF2": 5.07, "RPBE": 4.97}, {"member": "a 21.8° tilt boundary of pentagons and heptagons, with N–N bonds", "r²SCAN+rVV10": 3.27, "HSE06+rVV10": 3.38, "rev-vdW-DF2": 3.14, "RPBE": 2.86}, {"member": "no defect", "r²SCAN+rVV10": 7.73, "HSE06+rVV10": 8.33, "rev-vdW-DF2": 7.7, "RPBE": 7.58}, {"member": "a single B vacancy", "note": "In r²SCAN+rVV10 the opening holds the atom 7.1 eV more tightly than the perfect sheet does, so getting away costs more than passing.", "r²SCAN+rVV10": 3.35, "HSE06+rVV10": 3.49, "rev-vdW-DF2": 3.21, "RPBE": 3.16}, {"member": "a single B vacancy whose 3 rim atoms are replaced by O", "r²SCAN+rVV10": 2.68, "HSE06+rVV10": 2.96, "rev-vdW-DF2": 2.7, "RPBE": 2.45}, {"member": "a single N vacancy", "r²SCAN+rVV10": 3.52, "HSE06+rVV10": 3.75, "rev-vdW-DF2": 3.66, "RPBE": 3.58}, {"member": "a divacancy", "note": "In r²SCAN+rVV10 the opening holds the atom 6.6 eV more tightly than the perfect sheet does, so getting away costs more than passing.", "r²SCAN+rVV10": 2.25, "HSE06+rVV10": 2.23, "rev-vdW-DF2": 2.24, "RPBE": 2.3}, {"member": "a four-atom hole (one B and its three neighbours)", "note": "In r²SCAN+rVV10 the opening holds the atom 1.3 eV more tightly than the perfect sheet does, so getting away costs more than passing.", "r²SCAN+rVV10": 0.38, "HSE06+rVV10": 0.35, "rev-vdW-DF2": 0.42, "RPBE": 0.55}, {"member": "a four-atom hole (one N and its three neighbours)", "note": "From above the atom relaxes as far as it does from below, so no barrier was found on the way in. What holds it back is the depth of its minimum. In r²SCAN+rVV10 the opening holds the atom 9.2 eV more tightly than the perfect sheet does, so getting away costs more than passing.", "r²SCAN+rVV10": 0.0}, {"member": "a four-atom hole (one N and its three neighbours) whose 6 rim atoms are replaced by O", "note": "From above the atom relaxes as far as it does from below, so no barrier was found on the way in. What holds it back is the depth of its minimum. In r²SCAN+rVV10 the opening holds the atom 1.3 eV more tightly than the perfect sheet does, so getting away costs more than passing.", "r²SCAN+rVV10": 0.0}, {"member": "a four-atom hole (one N and its three neighbours) whose 6 rim atoms each carry one H", "r²SCAN+rVV10": 1.11, "HSE06+rVV10": 1.48, "rev-vdW-DF2": 1.21, "RPBE": 1.55}, {"member": "a six-atom hole (one ring)", "note": "From above the atom relaxes as far as it does from below, so no barrier was found on the way in. What holds it back is the depth of its minimum. In r²SCAN+rVV10 the opening holds the atom 6.2 eV more tightly than the perfect sheet does, so getting away costs more than passing.", "r²SCAN+rVV10": 0.0}, {"member": "a six-atom hole (one ring) whose 6 rim atoms each carry one H", "r²SCAN+rVV10": 1.43, "HSE06+rVV10": 1.85, "rev-vdW-DF2": 1.47, "RPBE": 1.47}], "agreement": {"margin": 0.1, "all methods": {"on_each_member's_sign": {"agree": 10, "disagree": 0}, "on_each_pair's_order": {"agree": 43, "disagree": 0, "too_close_to_tell": 2}}, "HSE06+rVV10 against r²SCAN+rVV10": {"on_each_member's_sign": {"agree": 10, "disagree": 0}, "on_each_pair's_order": {"agree": 44, "disagree": 0, "too_close_to_tell": 1}, "mean_difference": 0.24, "mean_absolute_difference_as_percent_of_the_mean_size": 8.1, "mean_absolute_difference_in_changes_between_members_as_percent_of_their_mean_size": 9.7}, "rev-vdW-DF2 against r²SCAN+rVV10": {"on_each_member's_sign": {"agree": 10, "disagree": 0}, "on_each_pair's_order": {"agree": 44, "disagree": 0, "too_close_to_tell": 1}, "mean_difference": -0.002, "mean_absolute_difference_as_percent_of_the_mean_size": 2.3, "mean_absolute_difference_in_changes_between_members_as_percent_of_their_mean_size": 4.4}, "RPBE against r²SCAN+rVV10": {"on_each_member's_sign": {"agree": 10, "disagree": 0}, "on_each_pair's_order": {"agree": 43, "disagree": 0, "too_close_to_tell": 2}, "mean_difference": -0.037, "mean_absolute_difference_as_percent_of_the_mean_size": 6.1, "mean_absolute_difference_in_changes_between_members_as_percent_of_their_mean_size": 11.5}}}, {"quantity": "the atom's binding energy in the deepest minimum that was found at the opening with the sheet's atoms in their places, from the free atom (positive where it binds), in eV", "methods_and_checks": ["Plane-wave PAW DFT in our DFT code, on a neutral, free-standing sheet. r²SCAN+rVV10 (in TaS₂ and NbS₂, rev-vdW-DF2) relaxed the minima and paths, which the learned potential PET-MAD-S 1.6 proposed, and the other functionals are single points at its structures. The barriers are unchecked, as we found no measured one for a metal's passage through a known opening. Against related measurements, mostly on supported sheets or bulk crystals, r²SCAN+rVV10 missed two of our marks. Taking a top under the free atom's energy plus 0.3 eV as passable, it gave 4 of 5 reported outcomes (3 of them inferred with DFT's help), but not the only one that was blocked, Au at bilayer silica. For K on graphene it gave a binding 46% (0.46 eV) stronger, and a height just over 7% lower, than those on graphite, against marks of 25% and 7%. It met our marks on 6 bond lengths in graphene's holes (1.2% off on average; 4 are EXAFS fits of N-doped carbon powders) and on adatoms' sites and magnetism (5 of 6 right, but not Co's site). The search can miss a lower path or minimum. A second one, with other random starts and twice the effort, moved 5 of 58 random cases' barriers by over 0.1 eV: one down by 0.4 eV (53%), and four up by 8 to 14%. Another learned potential led DFT to a barrier over 0.1 eV lower in 2 of 27 (by 4 to 5%), and to such a deeper minimum in 1 of 28 (by 7% of its binding). Cells about twice as large moved 10 barriers by 0.05 eV on average (1.5% of their mean, but 45% of the smallest), and their binding energies by up to 7%, though the cases that depend most on the k-mesh weren't among them. In 4 cases VASP, on the same structures, differed by up to 0.02 eV in the barrier (at most 8%) and up to 0.13 eV in the binding energy (29% of that one)."], "members": [{"member": "a 21.8° tilt boundary of pentagons and heptagons, with B–B bonds", "r²SCAN+rVV10": 0.75, "HSE06+rVV10": 0.46, "rev-vdW-DF2": 0.5, "RPBE": 0.11}, {"member": "a 21.8° tilt boundary of pentagons and heptagons, with N–N bonds", "r²SCAN+rVV10": 2.37, "HSE06+rVV10": 1.75, "rev-vdW-DF2": 2.07, "RPBE": 1.87}, {"member": "no defect", "r²SCAN+rVV10": 0.19, "HSE06+rVV10": 0.22, "rev-vdW-DF2": 0.21, "RPBE": -0.1}, {"member": "a single B vacancy", "r²SCAN+rVV10": 7.29, "HSE06+rVV10": 7.05, "rev-vdW-DF2": 7.18, "RPBE": 6.64}, {"member": "a single B vacancy whose 3 rim atoms are replaced by O", "r²SCAN+rVV10": 0.78, "HSE06+rVV10": 0.61, "rev-vdW-DF2": 0.68, "RPBE": 0.02}, {"member": "a single N vacancy", "r²SCAN+rVV10": 1.45, "HSE06+rVV10": 1.23, "rev-vdW-DF2": 1.38, "RPBE": 0.98}, {"member": "a divacancy", "r²SCAN+rVV10": 6.83, "HSE06+rVV10": 6.69, "rev-vdW-DF2": 6.47, "RPBE": 5.94}, {"member": "a four-atom hole (one B and its three neighbours)", "r²SCAN+rVV10": 1.52, "HSE06+rVV10": 0.99, "rev-vdW-DF2": 1.1, "RPBE": 0.64}, {"member": "a four-atom hole (one N and its three neighbours)", "r²SCAN+rVV10": 9.39, "HSE06+rVV10": 8.5, "rev-vdW-DF2": 7.98, "RPBE": 7.06}, {"member": "a four-atom hole (one N and its three neighbours) whose 6 rim atoms are replaced by O", "r²SCAN+rVV10": 1.46, "HSE06+rVV10": 1.14, "rev-vdW-DF2": 1.42, "RPBE": 0.45}, {"member": "a four-atom hole (one N and its three neighbours) whose 6 rim atoms each carry one H", "r²SCAN+rVV10": 0.33, "HSE06+rVV10": 0.26, "rev-vdW-DF2": 0.29, "RPBE": -0.11}, {"member": "a six-atom hole (one ring)", "r²SCAN+rVV10": 6.36, "HSE06+rVV10": 5.95, "rev-vdW-DF2": 5.69, "RPBE": 5.35}, {"member": "a six-atom hole (one ring) whose 6 rim atoms each carry one H", "r²SCAN+rVV10": 0.26, "HSE06+rVV10": 0.19, "rev-vdW-DF2": 0.21, "RPBE": -0.18}], "agreement": {"margin": 0.1, "all methods": {"on_each_member's_sign": {"agree": 9, "disagree": 2, "too_close_to_tell": 2}, "on_each_pair's_order": {"agree": 71, "disagree": 1, "too_close_to_tell": 6}}, "HSE06+rVV10 against r²SCAN+rVV10": {"on_each_member's_sign": {"agree": 13, "disagree": 0}, "on_each_pair's_order": {"agree": 71, "disagree": 0, "too_close_to_tell": 7}, "mean_difference": -0.303, "mean_absolute_difference_as_percent_of_the_mean_size": 10.3, "mean_absolute_difference_in_changes_between_members_as_percent_of_their_mean_size": 8.3}, "rev-vdW-DF2 against r²SCAN+rVV10": {"on_each_member's_sign": {"agree": 13, "disagree": 0}, "on_each_pair's_order": {"agree": 71, "disagree": 0, "too_close_to_tell": 7}, "mean_difference": -0.292, "mean_absolute_difference_as_percent_of_the_mean_size": 9.9, "mean_absolute_difference_in_changes_between_members_as_percent_of_their_mean_size": 10.8}, "RPBE against r²SCAN+rVV10": {"on_each_member's_sign": {"agree": 9, "disagree": 2, "too_close_to_tell": 2}, "on_each_pair's_order": {"agree": 71, "disagree": 0, "too_close_to_tell": 7}, "mean_difference": -0.793, "mean_absolute_difference_as_percent_of_the_mean_size": 26.4, "mean_absolute_difference_in_changes_between_members_as_percent_of_their_mean_size": 14.3}}}]}